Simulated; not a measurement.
{"formula": "BaAuSn2Ge", "space_group": "I4mm", "property": "Mössbauer parameters", "of": {"nucleus": "197Au"}, "method": {"name": "r²SCAN", "program": "dft", "known_error": "Those of linear gold(I) were 11 to 38% too small, and those of square-planar gold(III) up to 1.9 mm/s off, most of all where the measured one is near zero."}, "notes": ["Spin–orbit coupling is left out, which can move the gradients at and beside Au and Sn. In our tests it moved some heavy elements' by next to nothing, and Bi's in Bi₂Se₃ by over half."], "values": {"sites": {"Au": {"isomer_shift_mm_per_s": null, "quadrupole_splitting_mm_per_s": -0.6, "Vzz_1e21_V_per_m2": -5.7, "asymmetry": 0, "Vzz_axis": "along c (towards a neighbouring Ge)"}}}, "structure": {"cell": {"a": 4.928, "c": 10.888}, "sites": [["Ba", "2a", 0, 0, 0], ["Au", "2a", 0, 0, 0.3671], ["Sn", "4b", 0, 0.5, 0.2439], ["Ge", "2a", 0, 0, 0.6036]], "relaxed_in": "r²SCAN", "starting_structure": "a calculated one from the Open Quantum Materials Database"}, "ground_state": {"method": "r²SCAN", "program": "dft", "energy_above_hull_meV_per_atom": 22, "magnetic_order": "none"}, "notes_on_the_results": {"notes": ["The parameters are for atoms at rest. Velocities are for the γ ray of 77.3 keV. The splitting has the sign of eQVzz, for the ground level's tabulated quadrupole moment Q of +547 mb (Stone, IAEA, INDC(NDS)-0833, 2021).", "At Au the isomer shift comes out as +2.45 mm/s.", "By Löwdin's projections in the DFT code, Au's d orbitals hold 9.59 electrons, and dxy + dx²−y² − (dxz + dyz)/2 − dz² is −0.01, with z along the axis of Vzz. These counts move charge from anions to cations, so they compare only between sites with like neighbours, and to about 0.03 electron. A positive imbalance makes Vzz more positive, but uneven p orbitals, which aren't counted, often outweigh it.", "The isomer shift is against a source in Pt, from the density at the nucleus by a straight line that is fitted to the measured shifts of 12 sites. It misses those by nearly a fifth of their range, so the shift isn't given as a value."]}, "run_times": {"this_property": ["r²SCAN single point with electric field gradients (5 atoms, 3,200 k-points): 45 s on 4 vCPUs (Intel Xeon).", "r²SCAN single point with electric field gradients on a coarser k-mesh as a check (5 atoms, 1,600 k-points): 41 s on 4 vCPUs (Intel Xeon).", "r²SCAN single point (5 atoms, 800 k-points): 26 s on 4 vCPUs (AMD EPYC).", "Together these used 7.5 vCPU-minutes."]}}